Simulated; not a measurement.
{"capacitor": "A film of polar (Pca2₁) Hf₀.₅Zr₀.₅O₂ (001), 8 cation planes thick, at the polar bulk's lattice, between V(111) electrodes", "model": "It's a periodic stack at 0 K, which starts as one domain with abrupt, coherent interfaces, though the search may move their outermost anions. One slab of the electrode joins the film's top to the next image's bottom, which shorts the capacitor. The cell's area is 79.2 Å², each plane has 6 of the film's cations, and the electrodes are strained onto it. The alloy is one ordered arrangement, with the same composition in every layer, so its gap can differ from a random alloy's. Unless a change is named, the film starts stoichiometric, with each face ending in half of a plane of O, one for each outermost cation. Polarisation is counted from the cubic fluorite's, with every O kept between its two planes of cations.", "method": "Plane-wave PAW DFT in VASP 6.6.1 at 520 eV, with 3 irreducible k-points, Gaussian smearing of 0.15 eV and no spin. For each face the learned potential PET-MAD proposed structures, from a basin-hopping search of the registry and the outermost atoms' places, at one orientation of the electrode. Where it found several low ones, they were ranked by three DFT steps each, in a film of 6 cation planes whose middle was held as in the bulk. The whole stack's atoms and its third cell vector were then relaxed in r²SCAN+rVV10, with PET-MAD proposing the steps. Every other method is a single point on that structure. A barrier is the distance from the Fermi level to the film's band edge, extrapolated to its outermost cations along the straight line of the electrostatic potential at its middle's atoms, whose slope is the field. In a polar (001) fluorite that line is fitted with a tail from each face, which falls to 31% a plane, so its field is the one that the middle would have without the faces' distortions. r²SCAN+rVV10's edges are those of a crystal that repeats the film's middle, on a Γ-centred mesh and without spin–orbit coupling. Each other method's edges are those, moved by its difference from r²SCAN+rVV10 in the bulk. r²SCAN+rVV10, PBEsol, LDA and RPBE, whose gaps are too small, are each self-consistent in the whole stack. The values with HSE06's edges keep r²SCAN+rVV10's potential and Fermi level in the stack. The polarisation is the Berry phase of the crystal that repeats the middle, and the displacement field adds the electrons' response to the film's field, by PBEsol's optical permittivity. A layer's offset is null where it lacks a fifth or more of the bulk's anions. A contact is a pair within 1.2 times the sum of its covalent radii, and isn't a bond where anions lie between two metals.", "known_errors": "These ideal interfaces miss our marks against measured ones, which are rough, oxidised and full of defects. Our 52 barriers with HSE06's edges are a mean of 0.6 eV (28%) off, counting three that we couldn't calculate as wholly wrong, and their changes between electrodes 0.47 eV (94%), with 71% of signs right. In GaN the Fermi level always came out too near the valence band, by up to 1.2 eV. In our own tests, HSE06 in the whole stack differed from its edges alone by a mean of 0.15 eV, and by up to 0.7 (25%). An electrode twice as thick moved two stacks' barriers by up to 0.07 eV (3%), and Quantum ESPRESSO matched VASP's PBEsol barriers to a mean of 0.01 eV (under 1%). The barriers' changes on switching also miss our mark. Eight are a mean of 0.7 eV (130%) from measured ones, which is worse than guessing no change. SrRuO₃'s screening length on BaTiO₃ is 2.1 and 3.4 times two measured ones. An electrode twice as thick moved two stacks' changes by 0.05 eV (14 and 10%). Faces of nearly the same energy can have very different barriers, and the search can miss a lower one. Between HfO₂, Hf₀.₅Zr₀.₅O₂ and ZrO₂ on one electrode, beyond the usual shift between those films, 30% of the barriers differed by over 0.25 eV (14% of their mean), and the worst by 2.5 eV, which can reverse the change on switching. So such a difference may come from the face that was found, and not from the film or electrode.", "numerical_checks": "The relaxation took 10 DFT points, and left a largest force of 0.022 eV/Å. With the faces' tails fitted, r²SCAN+rVV10's voltage across the film, as the top's barrier less the bottom's, is 0.21 V, where a plain line gives 0.14. A single point with spin ended with moments of up to 1.30 µB, on V, and an energy 0.361 eV a cell lower. A finer k-mesh moves PBEsol's barriers by up to 0.003 eV (0.1% of its gap), and the voltage across the film from 0.204 to 0.207 V (by 1%). Spin moves r²SCAN+rVV10's barriers by up to 0.030 eV (0.7% of its gap), and the voltage across the film from 0.207 to 0.229 V (by 11%).", "the_film's_bulk": {"lattice": "stress-free", "atoms_in_its_cell": 12, "that_cell's_r²SCAN+rVV10_edges_A": [5.245, 5.035, 5.057], "angles_deg": [90.0, 90.0, 90.0], "gaps_eV": {"r²SCAN+rVV10": 4.59, "PBEsol": 4.03, "LDA": 3.97, "RPBE": 4.14, "TASK": 5.33, "HSE06": 5.75}, "the_polar_phase's_r²SCAN+rVV10_polarisation_across_the_film_uC_per_cm2": 54.7, "its_PBEsol_optical_permittivity": 5.22}, "the_electrodes": {"crystal": "bcc V", "face": "V(111)", "r²SCAN+rVV10_bulk_a_b_c_A": [2.979, 2.979, 2.979], "principal_strains_to_fit_the_film_percent": [4.4, -1.3], "atomic_planes": 10, "atoms_in_its_first_plane": {"V": 5}}, "on_switching": {"about": "The downward state is the upward one inverted. Each polarity has its own lowest interfaces, so these include any change in their bonding or registry, which a real electrode may not follow. The effective screening length is ε₀ times the barrier's change over the displacement field's, and is negative where that bonding outweighs the imperfect screening.", "either_electrode": {"electron_barrier_with_the_polarisation_pointing_away_less_towards_it_eV": {"r²SCAN+rVV10": -0.21, "PBEsol": -0.2, "LDA": -0.2, "RPBE": -0.21, "the_methods_agree_in_sign": "yes", "PBEsol_on_a_finer_k-mesh": -0.21, "r²SCAN+rVV10_with_spin": -0.23}, "r²SCAN+rVV10_effective_screening_length_A": -0.016}}, "polarised_upwards": {"outcome": "It stays polar, with 104% of the bulk's polarisation across its middle.", "between_the_outermost_cation_planes_A": 17.67, "barriers_at_the_bottom_and_top_eV": {"HSE06's edges on r²SCAN+rVV10's line-up": {"for_electrons": [1.48, 1.68], "for_holes": [4.29, 4.08]}, "r²SCAN+rVV10": {"for_electrons": [1.05, 1.26], "for_holes": [3.55, 3.34]}, "PBEsol": {"for_electrons": [0.87, 1.07], "for_holes": [3.17, 2.96]}, "LDA": {"for_electrons": [0.83, 1.02], "for_holes": [3.16, 2.96]}, "RPBE": {"for_electrons": [0.92, 1.13], "for_holes": [3.23, 3.02]}, "PBEsol_on_a_finer_k-mesh": {"for_electrons": [0.87, 1.08], "for_holes": [3.16, 2.96]}, "r²SCAN+rVV10_with_spin": {"for_electrons": [1.02, 1.25], "for_holes": [3.58, 3.35]}}, "upward_field_in_the_film_MV_per_cm": {"r²SCAN+rVV10": 1.2, "PBEsol": 1.2, "LDA": 1.1, "RPBE": 1.2}, "r²SCAN+rVV10_in_the_middle": {"upward_polarisation_of_its_structure_at_no_field_uC_per_cm2": 56.8, "upward_displacement_field_uC_per_cm2": 57.4, "strain_across_the_film_percent": 0.0}, "r²SCAN+rVV10_cation_planes_from_the_bottom": {"height_A": [0.0, 2.51, 5.04, 7.57, 10.1, 12.63, 15.15, 17.67], "cations'_offset_above_their_layer's_anions_A": [null, 0.3, 0.3, 0.3, 0.3, 0.3, 0.29, null], "that_offset_in_the_bulk_A": [0.29, 0.29, 0.29, 0.29, 0.29, 0.29, 0.29, 0.29], "states_at_the_Fermi_level_per_eV_and_cation": [0.17, 0.015, 0.0011, 0.00011, 0.00015, 0.0014, 0.024, 0.24], "cations'_mean_Bader_charge_e": [2.36, 2.66, 2.67, 2.67, 2.67, 2.67, 2.65, 2.11]}, "r²SCAN+rVV10_interfaces": {"bottom": {"outermost_cations_to_the_electrode's_first_plane_A": 2.21, "that_plane's_buckling_A": 0.39, "outermost_non-metals'_heights_beyond_those_cations_A": {"O": [1.22, 1.23, 1.25, 1.32, 1.62, 1.95]}, "contacts_from_the_film_to_the_electrode": [{"pair": "O–V", "per_nm2": 21.5, "shortest_and_mean_A": [1.92, 2.06]}, {"pair": "Hf–V", "per_nm2": 16.4, "shortest_and_mean_A": [2.9, 3.39]}, {"pair": "Zr–V", "per_nm2": 17.7, "shortest_and_mean_A": [2.93, 3.37]}], "Bader_charge_of_the_electrode's_nearer_half_e_per_nm2": 4.81, "outermost_non-metals'_mean_Bader_charges_e": {"O": -1.34}, "search": "PET-MAD relaxed 192 structures, and DFT tried 4. In J/m² over the chosen one they had 0.03, 0.00, 0.03, 0.04 in r²SCAN+rVV10, roughly, and -0.06, 0.00, 0.01, 0.03 on PET-MAD."}, "top": {"outermost_cations_to_the_electrode's_first_plane_A": 2.08, "that_plane's_buckling_A": 0.39, "outermost_non-metals'_heights_beyond_those_cations_A": {"O": [0.26, 0.6, 0.72, 0.79, 1.04, 1.57]}, "contacts_from_the_film_to_the_electrode": [{"pair": "O–V", "per_nm2": 16.4, "shortest_and_mean_A": [1.9, 2.03]}, {"pair": "Hf–V", "per_nm2": 21.5, "shortest_and_mean_A": [2.69, 3.33]}, {"pair": "Zr–V", "per_nm2": 21.5, "shortest_and_mean_A": [2.94, 3.3]}], "the_film_is_reconstructed_here": "Its atoms under the outermost cations lie up to 0.5 Å from the bulk's sites.", "Bader_charge_of_the_electrode's_nearer_half_e_per_nm2": 2.14, "outermost_non-metals'_mean_Bader_charges_e": {"O": -1.34}, "search": "PET-MAD relaxed 192 structures, and DFT tried 4. In J/m² over the chosen one they had 0.08, 0.02, 0.00, 0.04 in r²SCAN+rVV10, roughly, and -0.03, -0.01, 0.00, 0.01 on PET-MAD."}}, "r²SCAN+rVV10_structure": {"formula": "O96Zr24Hf24V50", "cell_A": [[5.247, 5.035, 0.0], [-5.242, 10.07, 0.0], [0.289, -3.533, 29.138]], "only_these_atoms_are_printed": "those from 0.7 Å inside the outermost cations' planes to 3.7 Å outside", "atoms_x_y_z_A": "V -4.37 8.79 -3.62; V -1.29 5.67 -3.60; V -2.06 8.04 -2.99; V 0.18 0.91 -2.89; V 2.27 8.94 -2.85; V 1.05 5.09 -2.84; V -1.08 12.46 -2.80; V 1.46 11.29 -2.46; V 3.31 5.14 -2.22; V -0.66 2.93 -2.20; V 0.07 7.35 -2.10; V -2.37 10.39 -2.07; O -0.38 10.80 -1.95; O -4.13 9.77 -1.62; O 0.88 3.70 -1.32; O 1.16 8.74 -1.25; O -1.35 13.67 -1.23; O -1.51 8.65 -1.22; Zr 2.42 2.63 -0.06; Zr 2.54 7.59 -0.01; Zr -2.77 7.49 0.00; Hf -0.11 5.02 0.01; Hf -0.11 9.88 0.01; Hf 5.09 4.94 0.05; O -1.94 10.91 0.41; Zr -2.80 10.08 17.40; Hf 0.15 7.74 17.62; Hf 0.28 2.70 17.68; Hf 0.13 12.67 17.73; Zr 2.77 5.09 17.79; Zr -2.39 4.72 17.84; O -1.25 11.24 17.94; O 1.45 11.20 18.28; O -1.16 6.39 18.39; O 4.40 6.25 18.46; O 1.94 3.40 18.71; O -3.59 10.85 19.25; V -0.13 14.86 19.57; V -2.61 7.05 19.61; V 1.77 7.82 19.81; V -1.51 11.16 19.82; V 0.52 4.11 19.96; V 0.99 10.38 20.15; V -0.23 6.32 20.20; V 4.09 7.23 20.20; V 3.12 3.40 20.28; V -3.09 9.21 20.38; V -0.74 8.65 21.05; V -1.94 4.63 21.08; V 1.32 1.59 21.10; V 0.32 12.66 21.11; V 2.42 5.61 21.20"}}, "notes_on_the_results": {"doubts": ["In this stack, the bottom electrode's plane 1, counted from the film, rearranged, with atoms 0.5 Å (rms) from its crystal's sites."]}, "run_times": ["r²SCAN+rVV10 relaxation of the film's bulk crystal in VASP (12 atoms): 974 s on 32 vCPUs (AMD EPYC).", "r²SCAN+rVV10, PBEsol, LDA, RPBE, TASK band edges of the film's bulk crystal in VASP (12 atoms): 110 s on 32 vCPUs (AMD EPYC).", "HSE06 band edges of the film's bulk crystal in VASP (12 atoms): 2,856 s on 32 vCPUs (AMD EPYC).", "r²SCAN+rVV10 Berry phases and PBEsol optical permittivity of the film's bulk crystal in VASP (12 atoms): 1,084 s on 32 vCPUs (AMD EPYC).", "r²SCAN+rVV10 relaxation of an electrode's bulk crystal in VASP (2 atoms): 310 s on 16 vCPUs (AMD EPYC).", "search for an interface's structure with the learned potential PET-MAD, 2 runs (122 atoms): 603 to 794 s each on 32 vCPUs (AMD EPYC, Intel Xeon).", "first relaxation of a capacitor with the learned potential PET-MAD, 8 runs (158 to 194 atoms): 13 to 26 s each on 8 vCPUs (AMD EPYC).", "r²SCAN+rVV10 relaxation of a capacitor in VASP, with steps from PET-MAD, 8 runs (158 to 194 atoms): 3,054 to 11,739 s each on 32 vCPUs (AMD EPYC, Intel Xeon).", "r²SCAN+rVV10 single point of a capacitor in VASP, with Bader charges by critic2 (194 atoms): 2,737 s on 32 vCPUs (Intel Xeon).", "PBEsol, LDA, RPBE single points of a capacitor in VASP (194 atoms): 3,407 s on 32 vCPUs (AMD EPYC).", "PBEsol single point of a capacitor in VASP (194 atoms): 2,898 s on 32 vCPUs (AMD EPYC).", "r²SCAN+rVV10 single point of a capacitor with spin in VASP (194 atoms): 8,958 s on 32 vCPUs (AMD EPYC).", "single points of a capacitor in VASP, with no result: 4,066 s on 32 vCPUs (AMD EPYC).", "r²SCAN+rVV10 band edges and Berry phase of a crystal that repeats the film's middle in VASP (12 atoms): 109 s on 32 vCPUs (AMD EPYC)."]}